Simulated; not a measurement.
{"material": "amorphous SiO₂/largely crystalline HfO₂ with an oxide layer of 75% Zr and 25% B", "family": "dipole layers between amorphous silica and largely crystalline hafnia", "design": {"dopant": "B", "codopant": "Zr", "share": 75}, "added_cations_1e14_per_cm2": {"B": 1.81, "Zr": 5.44}, "method": "Learned potentials made this structure. NEP89 quenched the two films, and PET-MAD relaxed them, and then, with every mass set to 25 u, melted the middle of the stack at 5000 K, held it at 3200 K for 4.5 ps, cooled it to 1400 K in 9 ps and then to 100 K, and relaxed it. r²SCAN at 500 eV (PAW, Γ point, dipole correction) then relaxed it for up to 12 steps, towards 0.12 eV/Å. Atoms tagged 0 stayed where the potentials put them, and those tagged 2 moved as one body. The undoped stacks' and crystalline oxides' values were calculated beforehand in the DFT code, with the same PAW files. A threshold shift is the vacuum step of a blank, which is the same stack with a layer of HfO₂, less this stack's.", "check_against_measurements": "This method missed its check: for six elements, differences between mean shifts were 0.32 V off, where 0.25 was allowed and predicting no change gives 0.44. That supports a large change's direction, and not its size. The other quantities are unchecked. No measured shift was compared for B. No measured shift was compared for Zr.", "limits": "There is no silicon channel, gate metal or fixed charge, and the layer was put at the interface by hand. The potentials have no explicit long-range electrostatics. PET-MAD's energies favour large dipoles more than r²SCAN's do, so it probably exaggerates differences between layers. The slab's free faces can set its gap. The melt's height is fixed by an assumed volume for each oxide, which the added thickness mostly repeats.", "note": "This is one small glass. Its step scatters from glass to glass by 0.6 to 1.2 V, depending on the layer, so only the mean of many is a prediction. A state's shares are as the DFT code divides it among the atoms, and another division would give other shares.", "zero_of_the_shifts": "The blank only adds HfO₂ to HfO₂, which should shift nothing, yet its vacuum step lies 0.26 ± 0.05 V from that of the stack with no layer, for an unknown cause. So the zero of these shifts is unsure by about that much, and those from the blank were mostly more negative than the measured ones. This layer's mean shift is negative from the blank and positive from the stack with no layer, so the calculation doesn't show which way it moves a threshold.", "threshold_shift_of_all_cells_V": {"mean": -0.106, "standard_error": 0.074, "cells": 128, "mean_from_the_stack_with_no_layer": 0.158}, "r2SCAN": {"vacuum_step_hafnia_less_silica_eV": -1.783, "slab_gap_eV": 4.089, "highest_filled_state_shares": {"O": 0.95, "Si": 0.01, "Hf": 0.02, "Zr": 0.03, "B": 0.0}, "lowest_empty_state_shares": {"O": 0.39, "Si": 0.0, "Hf": 0.6, "Zr": 0.01, "B": 0.0}, "threshold_shift_V": 0.488, "largest_force_left_eV_per_angstrom": 0.108, "dopants": {"B": {"effective_coordination_number": 2.97, "oxygen_bond_angstrom": 1.369, "share_of_its_oxygens_on_Si": 0.17, "share_of_its_oxygens_on_Hf": 0.83}, "Zr": {"effective_coordination_number": 5.4, "oxygen_bond_angstrom": 2.094, "share_of_its_oxygens_on_Si": 0.46, "share_of_its_oxygens_on_Hf": 0.54}}, "Si_O_Si_bridges": 42, "oxygens_on_one_Si": 12, "O_O_bonds": 0}, "structure_from_the_learned_potentials": {"cell_angstrom": [10.5, 10.5, 29.0], "elements": "O O Si O O O O Si O O O Si O O O Si O Si Si O O O O O O O Si O Si Si O O O Si O O Si O Si O Si O O O O Si O O Si O Si O O O O Si O O Si O O Si Si O O Si Si O Si Si O O O O Hf O O O O O O O O O Hf Hf O Hf Hf O O Hf O Hf O O O Hf O Hf Hf O O O O O O Hf Hf O O O Hf Hf O O Hf O Hf O O Hf O O O Hf O O O O Hf Hf O Hf O O O Hf O O O O Hf Hf O O O O O O O O O Zr Zr Zr O O Zr O O B O O Zr Zr B", "tags": "10001001100001100100101100100110101011111001100111110011100001001111001122121112221222121112211211212121222122111212121122221221111222112111212111111111111111111111111", "positions_angstrom": [[6.36, 9.08, 9.898], [10.329, 9.98, 5.468], [3.38, 1.358, 6.171], [6.757, 5.049, 8.364], [0.656, 9.495, 10.019], [6.169, 8.656, 5.667], [4.841, 9.188, 7.85], [3.376, 8.515, 11.878], [8.462, 2.019, 11.975], [3.032, 5.545, 5.242], [8.821, 7.913, 5.543], [7.364, 7.682, 6.211], [7.902, 3.769, 6.395], [8.308, 7.679, 10.554], [3.114, 2.249, 10.366], [0.332, 0.782, 6.286], [10.494, 8.426, 7.576], [4.154, 2.089, 9.175], [10.331, 9.633, 8.665], [9.469, 2.91, 8.392], [9.238, 4.238, 10.706], [4.723, 3.605, 8.992], [5.232, 5.629, 10.457], [5.112, 0.816, 9.555], [10.488, 4.592, 6.687], [1.016, 7.548, 5.277], [10.258, 3.535, 9.692], [3.54, 8.05, 5.905], [9.413, 3.357, 6.831], [5.119, 6.024, 12.013], [8.958, 7.081, 13.078], [0.295, 0.471, 7.889], [0.554, 2.419, 10.534], [10.304, 8.426, 5.946], [4.704, 9.996, 18.139], [1.853, 0.997, 5.85], [0.828, 9.801, 11.608], [7.4, 9.158, 12.861], [3.65, 10.491, 14.269], [6.778, 3.494, 10.591], [1.896, 2.134, 11.395], [9.912, 2.078, 5.964], [6.963, 6.157, 5.907], [7.772, 4.502, 12.846], [0.83, 4.648, 9.158], [3.625, 4.202, 6.008], [1.872, 6.428, 7.408], [1.78, 8.566, 12.089], [7.726, 8.525, 9.268], [3.841, 9.103, 10.424], [5.93, 4.449, 9.619], [1.785, 0.593, 11.867], [3.558, 1.579, 7.778], [3.666, 2.724, 5.319], [4.288, 1.478, 13.981], [4.97, 9.702, 9.4], [4.075, 9.382, 13.106], [4.324, 0.111, 5.704], [2.386, 6.914, 5.924], [5.187, 4.408, 6.376], [7.48, 7.823, 7.81], [7.829, 7.749, 12.116], [4.714, 9.126, 6.248], [2.556, 3.998, 7.232], [9.947, 10.001, 12.38], [9.404, 7.029, 14.629], [8.064, 3.54, 11.598], [2.141, 0.066, 14.771], [6.7, 4.818, 6.753], [1.29, 4.928, 7.644], [6.748, 8.608, 16.597], [8.753, 9.741, 9.01], [6.424, 5.796, 23.693], [1.174, 8.55, 21.933], [2.796, 3.254, 17.814], [1.165, 5.822, 21.741], [9.099, 8.407, 15.403], [0.949, 2.431, 17.851], [5.016, 4.733, 13.031], [4.678, 8.552, 21.921], [4.676, 0.577, 21.736], [6.424, 0.546, 23.689], [8.047, 9.711, 18.454], [2.921, 5.797, 23.687], [9.926, 9.67, 22.23], [8.172, 1.833, 23.326], [2.896, 5.03, 20.099], [8.172, 7.082, 23.323], [2.949, 8.933, 18.142], [9.661, 1.697, 19.769], [9.964, 4.655, 20.06], [4.674, 1.835, 23.32], [4.672, 3.3, 21.931], [4.44, 0.873, 19.598], [6.604, 4.587, 19.825], [9.923, 8.235, 23.758], [9.857, 7.24, 19.966], [7.937, 0.84, 19.631], [6.421, 8.237, 23.745], [4.824, 5.831, 19.614], [4.673, 7.087, 23.315], [6.281, 2.018, 19.69], [6.421, 2.987, 23.754], [2.775, 2.101, 19.594], [1.169, 3.298, 21.93], [9.921, 5.793, 23.693], [8.18, 8.547, 21.933], [5.92, 1.481, 15.472], [9.919, 4.417, 22.223], [9.92, 2.985, 23.751], [7.303, 4.472, 16.768], [2.096, 0.148, 17.638], [8.304, 5.888, 19.646], [2.92, 4.418, 22.223], [10.359, 9.593, 19.985], [2.927, 8.236, 23.744], [1.903, 6.279, 16.009], [9.927, 0.544, 23.702], [0.949, 0.939, 19.313], [6.685, 7.074, 19.572], [2.921, 2.986, 23.75], [2.926, 9.669, 22.219], [8.179, 0.571, 21.745], [4.675, 5.822, 21.738], [1.325, 7.841, 19.049], [1.172, 1.833, 23.322], [2.928, 0.545, 23.687], [1.676, 5.174, 17.726], [8.919, 5.945, 17.72], [6.287, 9.968, 20.17], [6.153, 3.241, 18.046], [6.424, 4.418, 22.225], [8.17, 3.294, 21.93], [1.17, 7.084, 23.322], [7.144, 1.563, 17.195], [4.558, 4.57, 18.102], [8.171, 5.821, 21.741], [1.065, 5.772, 19.599], [4.529, 2.061, 17.712], [2.915, 9.958, 20.072], [1.169, 0.575, 21.741], [3.047, 5.285, 14.89], [6.43, 9.67, 22.219], [6.22, 8.718, 18.511], [4.347, 7.512, 18.752], [8.547, 5.745, 15.332], [6.058, 6.616, 14.845], [2.432, 2.743, 15.841], [3.83, 6.989, 12.148], [0.417, 6.594, 14.821], [2.695, 7.963, 16.451], [7.232, 10.457, 14.894], [2.192, 3.075, 12.672], [8.58, 10.047, 16.469], [8.535, 0.601, 13.344], [6.135, 8.544, 14.663], [10.196, 0.194, 17.447], [9.736, 0.838, 14.997], [6.678, 4.599, 14.496], [5.212, 3.459, 15.487], [7.207, 2.4, 14.332], [0.148, 8.32, 19.66], [4.762, 10.01, 15.384], [6.416, 6.959, 12.284], [1.005, 1.1, 16.111], [3.481, 3.515, 14.153], [8.297, 5.407, 16.661]]}, "structure_after_r2SCAN": {"cell_angstrom": [10.5, 10.5, 29.0], "elements": "O O Si O O O O Si O O O Si O O O Si O Si Si O O O O O O O Si O Si Si O O O Si O O Si O Si O Si O O O O Si O O Si O Si O O O O Si O O Si O O Si Si O O Si Si O Si Si O O O O Hf O O O O O O O O O Hf Hf O Hf Hf O O Hf O Hf O O O Hf O Hf Hf O O O O O O Hf Hf O O O Hf Hf O O Hf O Hf O O Hf O O O Hf O O O O Hf Hf O Hf O O O Hf O O O O Hf Hf O O O O O O O O O Zr Zr Zr O O Zr O O B O O Zr Zr B", "tags": "10001001100001100100101100100110101011111001100111110011100001001111001122121112221222121112211211212121222122111212121122221221111222112111212111111111111111111111111", "positions_angstrom": [[6.362, 9.114, 9.889], [10.329, 9.98, 5.468], [3.38, 1.358, 6.171], [6.757, 5.049, 8.364], [0.689, 9.461, 9.989], [6.169, 8.656, 5.667], [4.841, 9.188, 7.85], [3.358, 8.445, 11.809], [8.517, 2.012, 11.898], [3.032, 5.545, 5.242], [8.821, 7.913, 5.543], [7.364, 7.682, 6.211], [7.902, 3.769, 6.395], [8.244, 7.606, 10.482], [3.082, 2.297, 10.34], [0.332, 0.782, 6.286], [10.494, 8.426, 7.576], [4.138, 2.094, 9.175], [10.331, 9.633, 8.665], [9.469, 2.91, 8.392], [9.222, 4.27, 10.675], [4.723, 3.605, 8.992], [5.323, 5.642, 10.45], [5.058, 0.805, 9.592], [10.488, 4.592, 6.687], [1.016, 7.548, 5.277], [10.252, 3.549, 9.682], [3.54, 8.05, 5.905], [9.413, 3.357, 6.831], [5.102, 5.994, 11.997], [8.909, 7.014, 12.947], [0.295, 0.471, 7.889], [0.525, 2.43, 10.539], [10.304, 8.426, 5.946], [4.604, 9.981, 17.861], [1.853, 0.997, 5.85], [0.843, 9.785, 11.572], [7.418, 9.152, 12.765], [3.701, 10.438, 14.148], [6.779, 3.44, 10.553], [1.875, 2.131, 11.368], [9.912, 2.078, 5.964], [6.963, 6.157, 5.907], [7.747, 4.473, 12.796], [0.836, 4.647, 9.157], [3.625, 4.202, 6.008], [1.872, 6.428, 7.408], [1.776, 8.545, 12.076], [7.71, 8.536, 9.243], [3.819, 9.024, 10.36], [5.947, 4.427, 9.606], [1.803, 0.578, 11.805], [3.558, 1.579, 7.778], [3.666, 2.724, 5.319], [4.354, 1.426, 13.896], [4.952, 9.695, 9.392], [4.123, 9.318, 12.992], [4.324, 0.111, 5.704], [2.386, 6.914, 5.924], [5.187, 4.408, 6.376], [7.48, 7.823, 7.81], [7.792, 7.733, 12.03], [4.714, 9.126, 6.248], [2.556, 3.998, 7.232], [9.951, 9.975, 12.316], [9.505, 6.811, 14.42], [8.069, 3.52, 11.548], [2.191, 0.039, 14.622], [6.7, 4.818, 6.753], [1.29, 4.928, 7.644], [6.832, 8.371, 16.382], [8.759, 9.74, 9.036], [6.246, 5.823, 23.418], [0.995, 8.577, 21.657], [2.626, 3.269, 17.71], [0.987, 5.849, 21.466], [9.422, 8.155, 15.295], [0.793, 2.408, 17.614], [5.025, 4.674, 12.962], [4.499, 8.579, 21.646], [4.498, 0.604, 21.461], [6.246, 0.573, 23.413], [7.923, 9.749, 18.166], [2.743, 5.824, 23.412], [9.748, 9.697, 21.955], [7.994, 1.86, 23.05], [2.706, 5.025, 19.809], [7.994, 7.109, 23.048], [2.801, 8.938, 17.887], [9.49, 1.674, 19.473], [9.776, 4.667, 19.802], [4.495, 1.862, 23.044], [4.494, 3.328, 21.655], [4.276, 0.875, 19.326], [6.406, 4.631, 19.6], [9.745, 8.262, 23.482], [9.678, 7.257, 19.759], [7.722, 0.91, 19.299], [6.243, 8.264, 23.47], [4.644, 5.876, 19.356], [4.495, 7.114, 23.039], [6.063, 2.082, 19.516], [6.243, 3.014, 23.479], [2.589, 2.11, 19.44], [0.991, 3.325, 21.655], [9.742, 5.82, 23.418], [8.001, 8.574, 21.657], [5.997, 1.375, 15.383], [9.74, 4.444, 21.948], [9.742, 3.012, 23.475], [7.293, 4.554, 16.748], [2.157, 0.259, 17.45], [8.129, 5.896, 19.385], [2.742, 4.445, 21.948], [10.195, 9.594, 19.766], [2.749, 8.264, 23.469], [1.867, 6.204, 15.767], [9.749, 0.572, 23.427], [0.791, 0.918, 19.105], [6.524, 7.094, 19.308], [2.743, 3.013, 23.475], [2.748, 9.696, 21.944], [8.001, 0.598, 21.47], [4.496, 5.849, 21.462], [1.153, 7.853, 18.808], [0.994, 1.86, 23.047], [2.75, 0.572, 23.412], [1.51, 5.169, 17.476], [8.979, 6.06, 17.524], [6.148, 9.993, 19.88], [5.966, 3.314, 17.853], [6.245, 4.445, 21.949], [7.992, 3.321, 21.655], [0.992, 7.111, 23.046], [7.042, 1.655, 17.157], [4.378, 4.63, 17.849], [7.993, 5.848, 21.466], [0.859, 5.799, 19.319], [4.351, 2.096, 17.58], [2.751, 9.935, 19.813], [0.991, 0.602, 21.466], [3.209, 5.242, 14.877], [6.252, 9.697, 21.944], [6.116, 8.722, 18.222], [4.202, 7.539, 18.462], [8.562, 5.636, 15.181], [6.009, 6.494, 14.774], [2.398, 2.742, 15.695], [3.773, 6.909, 12.091], [0.465, 6.184, 14.416], [2.457, 7.973, 16.203], [7.308, 10.308, 14.881], [2.179, 3.049, 12.664], [8.747, 9.75, 16.279], [8.519, 0.579, 13.256], [6.125, 8.434, 14.48], [10.294, -0.003, 17.278], [9.742, 0.714, 14.887], [6.67, 4.584, 14.45], [5.3, 3.361, 15.468], [7.248, 2.246, 14.208], [-0.014, 8.322, 19.444], [4.812, 9.907, 15.244], [6.332, 7.037, 12.324], [1.009, 1.078, 15.934], [3.505, 3.448, 14.107], [8.318, 5.439, 16.54]]}, "run_times": ["melt and quench of 2 cells with the learned potential PET-MAD, 64 runs (167 atoms): 2,121 to 6,222 s each on 4 vCPUs (AMD EPYC, Intel Xeon).", "r²SCAN relaxation, 128 runs (167 atoms): 126 to 1,137 s each on 16 vCPUs (AMD EPYC, Intel Xeon).", "HSE06 single point, 4 runs (167 atoms): 639 to 1,405 s each on 16 vCPUs (AMD EPYC, Intel Xeon)."]}